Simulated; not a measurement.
{"subject": "Diffusion of P along the Σ9 (221)[1-10] symmetric tilt boundary of Mo (bcc)", "series": ["Solutes and the host's own atoms diffusing along the Σ9 (221)[1-10] symmetric tilt boundary of Mo (bcc), in which the moving element changes", "Diffusion of P along grain boundaries of Mo (bcc), in which the boundary changes", "Diffusion of P along the Σ9 (221)[1-10] symmetric tilt boundary of metals, in which the host changes"], "method": "Plane-wave PAW r²SCAN, at a cutoff of 450 eV, with no spin–orbit coupling, zero-point energy, tunnelling or entropy. The periodic cell has 144 sites and one defect, 9.5 Å from its images. Its size is fixed, as are the atoms at its second boundary, 12.9 Å away. The perfect crystal's cell has 128 sites, and meshes that are about as dense. A learned potential proposed the defect's forms and the hops between them, some of several atoms at once, within about 4.5 Å of the boundary. An optimiser of ours then relaxed on r²SCAN's forces the forms that might be lowest, and the forms and saddles of the lowest routes, aiming at 0.03 eV/Å, on 4 k-points and with a Gaussian smearing of 0.25 eV. Those runs had no spin. It passed by those of the host's hops that the potential, corrected by the case's DFT results, put about 0.3 eV or more under their route's top. For some lesser hop it found only a path that stays under the route's top, and no saddle. Hops in which atoms pass from site to site in a ring round the cell were left out. Each relaxed hop was traced from end to end, in steps that move no atom by more than about 1 Å, so a short one may have no points but its ends and its top. No frequencies were calculated. Each energy is a single point on 26 k-points, with a search for lower electronic states, extrapolated from a smearing of 0.15 eV. There the program solves a few k-points and interpolates to the rest, and the search's trials take a coarser mesh. The other methods are such single points on r²SCAN's deciding structures, on 26 k-points, scaled to their own volume of Mo: PBEsol (300 eV, lengths × 0.9932) and RPBE (300 eV, lengths × 1.008). Lengths, charges and moments are r²SCAN's. A route is a chain of hops that carries P on without end, at least partly along the named direction, and its migration barrier is its highest point over that defect's lowest form. A guest and its vacancy or extra atom travel together, within about half the cell's width, so routes on which they part are left out. Each activation energy counts from the lowest state in its own cell, so where the boundary binds the mover it can have a higher one than the crystal and still carry more. An activation energy adds the cost of forming that defect from the lowest state of P in the same cell, with the host's atoms taken from or given to the perfect crystal.", "known_errors": "In random cases without a gap, a second search, twice as hard and on another potential, changed the easiest direction's value by 0.03 eV on average (2% of the mean value), and by over 0.1 eV in 4 of 32, and the other direction's by 0.02 eV on average (1% of the mean value), and by over 0.1 eV in 3 of 32. In tests, mostly of metals' grain boundaries, a new search in a cell of about twice the area changed the easiest direction's value by 0.15 eV on average (8% of the mean value), and by over 0.1 eV in 7 of 12, and the other direction's by 0.13 eV on average (6% of the mean value), and by over 0.1 eV in 3 of 11. One ordered boundary or interface at 0 K isn't a real one, which is more disordered and has many routes.", "lab_check": "This sort missed its lab check, of activation energies in metals. Differences between guests in one metal were off by 0.41 eV, or 148% of their measured size. Differences between metals' self-diffusion were off by 0.50 eV, or 54% of their measured size. Most guests' measurements are of the triple product, which includes segregation, and were compared with the route's top over the guest in the perfect crystal. The median of three of our higher-energy boundaries stood for a polycrystal. Each was taken in its easiest direction, though a real polycrystal needs the harder ones too.", "clean_boundary": {"method": "r²SCAN", "crystal": "bcc", "sigma": 9, "disorientation_deg": 38.94, "energy_J_m2": 2.258, "excess_volume_A": 0.25, "work_of_separation_J_m2": 4.32, "roomiest_hole_radius_A": 2.11, "roomiest_hole_radius_in_the_bulk_A": 1.76, "repeat_in_coincidence_cells": 1, "found_by": "A search of 2,427 trials on interatomic potentials, ranked by the learned PET-MAD, varied the grains' slide, the boundary's number of atoms and its repeat, at the crystal's composition. r²SCAN relaxed the lowest candidates, and this is the lowest of those that ended soundly, or the simplest that ties with it. Another form lies within 3% of its energy."}, "doubts": ["Some of these results are doubtful; see the notes after them."], "in_the_perfect_crystal": [{"defect": "P on a site", "searched": {"PET-MAD": {"starts": 5, "forms": 1}, "r²SCAN": {"forms": 1}}, "forms": [{"form": "A", "P": {"neighbours_A": {"Mo": [2.72, 2.72, 2.72, 2.72, 2.72, 2.72, 2.72, 2.72, 3.14, 3.14, 3.14, 3.14, 3.14, 3.14]}, "next_atom_beyond_those_A": 4.45, "Voronoi_volume_A3": 15.5, "from_the_nearest_Mo_site_A": 0.0, "Bader_charge_e": -1.04}, "over_the_lowest_form_eV": {"r²SCAN": 0.0}}], "lowest_form_over_the_lowest_state_of_P_here_eV": {"r²SCAN": 0.0, "PBEsol": 0.0, "RPBE": 0.0}}, {"defect": "P in place of Mo, with one Mo vacancy", "searched": {"PET-MAD": {"starts": 25, "forms": 6, "paths": 16}, "r²SCAN": {"forms": 2, "paths": 2}}, "forms": [{"form": "A", "P": {"neighbours_A": {"Mo": [2.65, 2.65, 2.66, 2.78, 2.78, 2.79, 2.88, 2.99, 2.99, 3.0, 3.25, 3.25, 3.25]}, "next_atom_beyond_those_A": 4.29, "Voronoi_volume_A3": 17.2, "from_the_nearest_Mo_site_A": 0.19, "Bader_charge_e": -0.99}, "emptiest_Mo_site_before_it_was_emptied": {"neighbours_A": {"Mo": [2.73, 2.73, 2.73, 2.73, 2.73, 2.73, 2.73, 2.73, 3.15, 3.15, 3.15, 3.15, 3.15, 3.15]}, "next_atom_beyond_those_A": 4.46, "Voronoi_volume_A3": 15.6}, "nearest_atom_to_that_site_now_A": 2.54, "P_to_that_A": 2.54, "over_the_lowest_form_eV": {"r²SCAN": 0.0}}, {"form": "B", "P": {"neighbours_A": {"Mo": [2.66, 2.66, 2.66, 2.66, 2.76, 2.76, 2.77, 2.77, 3.12, 3.13, 3.13, 3.13, 3.23]}, "next_atom_beyond_those_A": 4.37, "Voronoi_volume_A3": 15.7, "from_the_nearest_Mo_site_A": 0.08, "Bader_charge_e": -1.08}, "emptiest_Mo_site_before_it_was_emptied": {"neighbours_A": {"Mo": [2.73, 2.73, 2.73, 2.73, 2.73, 2.73, 2.73, 2.73, 3.15, 3.15, 3.15, 3.15, 3.15, 3.15]}, "next_atom_beyond_those_A": 4.46, "Voronoi_volume_A3": 15.6}, "nearest_atom_to_that_site_now_A": 2.7, "P_to_that_A": 3.07, "over_the_lowest_form_eV": {"r²SCAN": 0.15}}], "lowest_form_over_the_lowest_state_of_P_here_eV": {"r²SCAN": 2.67, "PBEsol": 2.69, "RPBE": 2.44}, "main_hops": [{"hop": 1, "between_forms": ["A", "A"], "atoms_that_move_A": [["P", 2.36]], "P_at_the_top": {"neighbours_A": {"Mo": [2.58, 2.58, 2.58, 2.58, 2.58, 2.59]}, "next_atom_beyond_those_A": 3.43, "Voronoi_volume_A3": 18.7, "Bader_charge_e": -0.85}, "top_over_its_two_ends_eV": {"r²SCAN": [0.28, 0.28]}, "top_over_the_lowest_form_eV": {"r²SCAN": 0.28}}, {"hop": 2, "between_forms": ["A", "B"], "atoms_that_move_A": [["Mo", 2.67]], "Mo_at_the_top": {"neighbours_A": {"Mo": [2.62, 2.62, 2.72, 2.73, 2.74], "P": [2.62]}, "next_atom_beyond_those_A": 3.14, "Voronoi_volume_A3": 19.2, "Bader_charge_e": 0.23}, "top_over_its_two_ends_eV": {"r²SCAN": [1.37, 1.22]}, "top_over_the_lowest_form_eV": {"r²SCAN": 1.37}}], "lowest_route_in_any_direction": {"hops_in_a_repeat": 5, "repeat_A": 2.74, "highest_hop": 2, "migration_barrier_eV": {"r²SCAN": 1.37, "PBEsol": 1.21, "RPBE": 1.18}}}, {"defect": "P as an interstitial, or on a site beside an interstitial Mo atom", "searched": {"PET-MAD": {"starts": 39, "forms": 2, "paths": 25}, "r²SCAN": {"forms": 1, "paths": 1}}, "forms": [{"form": "A", "P": {"neighbours_A": {"Mo": [2.16, 2.16, 2.31, 2.31, 2.31, 2.31]}, "next_atom_beyond_those_A": 3.55, "Voronoi_volume_A3": 11.5, "from_the_nearest_Mo_site_A": 1.58, "Bader_charge_e": -1.06}, "over_the_lowest_form_eV": {"r²SCAN": 0.0}}], "lowest_form_over_the_lowest_state_of_P_here_eV": {"r²SCAN": 3.84, "PBEsol": 4.06, "RPBE": 3.55}, "main_hops": [{"hop": 1, "between_forms": ["A", "A"], "atoms_that_move_A": [["P", 1.57]], "P_at_the_top": {"neighbours_A": {"Mo": [2.19, 2.2, 2.2, 2.21, 2.74, 2.76, 2.78, 2.81]}, "next_atom_beyond_those_A": 3.65, "Voronoi_volume_A3": 12.1, "Bader_charge_e": -0.94}, "top_over_its_two_ends_eV": {"r²SCAN": [0.38, 0.38]}, "top_over_the_lowest_form_eV": {"r²SCAN": 0.38}}], "lowest_route_in_any_direction": {"hops_in_a_repeat": 2, "repeat_A": 3.15, "highest_hop": 1, "migration_barrier_eV": {"r²SCAN": 0.38, "PBEsol": 0.3, "RPBE": 0.31}}}], "at_the_boundary": [{"defect": "P on a site", "searched": {"PET-MAD": {"starts": 33, "forms": 16}, "r²SCAN": {"forms": 1}}, "forms": [{"form": "A", "P": {"height_A": 0.53, "neighbours_A": {"Mo": [2.35, 2.42, 2.46, 2.61, 2.72, 2.73, 2.84, 2.84, 2.84, 2.84]}, "next_atom_beyond_those_A": 3.2, "Voronoi_volume_A3": 13.9, "from_the_nearest_Mo_site_A": 0.14, "Bader_charge_e": -1.14}, "over_the_lowest_form_eV": {"r²SCAN": 0.0}}], "lowest_form_over_the_lowest_state_of_P_here_eV": {"r²SCAN": 0.0, "PBEsol": 0.0, "RPBE": 0.0}}, {"defect": "P in place of Mo, with one Mo vacancy", "searched": {"PET-MAD": {"starts": 292, "forms": 286, "paths": 524}, "r²SCAN": {"forms": 28, "paths": 17, "further_tops_looked_at": 16}}, "forms": [{"form": "A", "P": {"height_A": 0.54, "neighbours_A": {"Mo": [2.34, 2.41, 2.45, 2.62, 2.69, 2.71, 2.81, 2.81, 2.84, 2.85]}, "next_atom_beyond_those_A": 3.22, "Voronoi_volume_A3": 13.7, "from_the_nearest_Mo_site_A": 0.14, "Bader_charge_e": -1.14}, "emptiest_Mo_site_before_it_was_emptied": {"height_A": 0.53, "neighbours_A": {"Mo": [2.41, 2.46, 2.58, 2.69, 2.69, 2.8, 2.93, 2.93, 2.93, 2.93, 3.06]}, "next_atom_beyond_those_A": 4.08, "Voronoi_volume_A3": 14.9}, "nearest_atom_to_that_site_now_A": 1.97, "P_to_that_A": 4.49, "over_the_lowest_form_eV": {"r²SCAN": 0.0}}, {"form": "B", "P": {"height_A": 0.54, "neighbours_A": {"Mo": [2.33, 2.4, 2.44, 2.64, 2.65, 2.66, 2.67, 2.79, 2.79]}, "next_atom_beyond_those_A": 3.16, "Voronoi_volume_A3": 13.5, "from_the_nearest_Mo_site_A": 0.06, "Bader_charge_e": -1.18}, "emptiest_Mo_site_before_it_was_emptied": {"height_A": 2.21, "neighbours_A": {"Mo": [2.59, 2.68, 2.68, 2.72, 2.72, 2.72, 2.73, 2.82, 3.14, 3.16, 3.16, 3.24]}, "next_atom_beyond_those_A": 4.01, "Voronoi_volume_A3": 16.0}, "nearest_atom_to_that_site_now_A": 1.58, "P_to_that_A": 5.34, "host_atoms_well_off_their_sites": 2, "over_the_lowest_form_eV": {"r²SCAN": 0.06}}, {"form": "C", "P": {"height_A": 2.12, "neighbours_A": {"Mo": [2.33, 2.39, 2.45, 2.62, 2.67, 2.74, 2.81, 2.83, 2.85, 2.94]}, "next_atom_beyond_those_A": 3.34, "Voronoi_volume_A3": 13.9, "from_the_nearest_Mo_site_A": 0.68, "Bader_charge_e": -1.12}, "emptiest_Mo_site_before_it_was_emptied": {"height_A": 1.8, "neighbours_A": {"Mo": [2.41, 2.61, 2.68, 2.68, 2.72, 2.84, 2.84, 3.04, 3.08, 3.08]}, "next_atom_beyond_those_A": 3.26, "Voronoi_volume_A3": 16.2}, "nearest_atom_to_that_site_now_A": 1.6, "P_to_that_A": 4.57, "host_atoms_well_off_their_sites": 2, "over_the_lowest_form_eV": {"r²SCAN": 1.03}}, {"form": "D", "P": {"height_A": 3.05, "neighbours_A": {"Mo": [2.4, 2.46, 2.49, 2.54, 2.58, 2.65, 2.9, 2.93]}, "next_atom_beyond_those_A": 3.08, "Voronoi_volume_A3": 14.9, "from_the_nearest_Mo_site_A": 0.98, "Bader_charge_e": -1.07}, "emptiest_Mo_site_before_it_was_emptied": {"height_A": 1.8, "neighbours_A": {"Mo": [2.41, 2.61, 2.68, 2.68, 2.72, 2.84, 2.84, 3.04, 3.08, 3.08]}, "next_atom_beyond_those_A": 3.26, "Voronoi_volume_A3": 16.2}, "nearest_atom_to_that_site_now_A": 1.8, "P_to_that_A": 3.72, "host_atoms_well_off_their_sites": 2, "over_the_lowest_form_eV": {"r²SCAN": 1.6}}, {"form": "E", "P": {"height_A": 2.98, "neighbours_A": {"Mo": [2.36, 2.44, 2.45, 2.59, 2.73, 2.76, 2.76, 2.78, 2.79, 3.03]}, "next_atom_beyond_those_A": 3.35, "Voronoi_volume_A3": 14.0, "from_the_nearest_Mo_site_A": 0.62, "Bader_charge_e": -1.11}, "emptiest_Mo_site_before_it_was_emptied": {"height_A": 1.8, "neighbours_A": {"Mo": [2.41, 2.61, 2.68, 2.68, 2.72, 2.84, 2.84, 3.04, 3.08, 3.08]}, "next_atom_beyond_those_A": 3.26, "Voronoi_volume_A3": 16.2}, "nearest_atom_to_that_site_now_A": 1.69, "P_to_that_A": 3.44, "host_atoms_well_off_their_sites": 2, "over_the_lowest_form_eV": {"r²SCAN": 1.66}}, {"form": "F", "P": {"height_A": 3.46, "neighbours_A": {"Mo": [2.33, 2.34]}, "next_atom_beyond_those_A": 2.58, "Voronoi_volume_A3": 13.9, "from_the_nearest_Mo_site_A": 0.65, "Bader_charge_e": -1.04}, "emptiest_Mo_site_before_it_was_emptied": {"height_A": 1.8, "neighbours_A": {"Mo": [2.41, 2.61, 2.68, 2.68, 2.72, 2.84, 2.84, 3.04, 3.08, 3.08]}, "next_atom_beyond_those_A": 3.26, "Voronoi_volume_A3": 16.2}, "nearest_atom_to_that_site_now_A": 1.73, "P_to_that_A": 4.63, "host_atoms_well_off_their_sites": 1, "over_the_lowest_form_eV": {"r²SCAN": 1.83}}], "lowest_form_over_the_lowest_state_of_P_here_eV": {"r²SCAN": 0.41, "PBEsol": 0.44, "RPBE": 0.4}, "main_hops": [{"hop": 1, "between_forms": ["F", "one that isn't listed"], "atoms_that_move_A": [["Mo", 1.41], ["Mo", 1.28]], "Mo_at_the_top": {"height_A": 1.89, "neighbours_A": {"Mo": [2.6, 2.61, 2.69, 2.71, 2.82, 2.86, 2.9, 3.02, 3.2]}, "next_atom_beyond_those_A": 3.47, "Voronoi_volume_A3": 17.9, "Bader_charge_e": -0.01}, "top_over_the_lowest_form_eV": {"r²SCAN": 2.06}}, {"hop": 2, "between_forms": ["E", "F"], "atoms_that_move_A": [["P", 1.77], ["Mo", 1.53], ["Mo", 1.38], ["Mo", 1.05]], "P_at_the_top": {"height_A": 3.31, "neighbours_A": {"Mo": [2.35, 2.35, 2.53, 2.6, 2.61, 2.66, 2.87, 2.89, 2.93]}, "next_atom_beyond_those_A": 3.39, "Voronoi_volume_A3": 14.5, "Bader_charge_e": -1.05}, "top_over_its_two_ends_eV": {"r²SCAN": [0.45, 0.28]}, "top_over_the_lowest_form_eV": {"r²SCAN": 2.11}}, {"hop": 3, "between_forms": ["D", "C"], "atoms_that_move_A": [["P", 3.15], ["Mo", 1.5]], "P_at_the_top": {"height_A": 2.09, "neighbours_A": {"Mo": [2.21, 2.25, 2.36, 2.5]}, "next_atom_beyond_those_A": 2.85, "Voronoi_volume_A3": 15.0, "Bader_charge_e": -0.98}, "top_over_its_two_ends_eV": {"r²SCAN": [1.53, 2.1]}, "top_over_the_lowest_form_eV": {"r²SCAN": 3.13}}], "lowest_route_along_[1-10]": {"highest_hop": 2, "migration_barrier_eV": {"r²SCAN": 2.11, "PBEsol": 2.01, "RPBE": 1.88}}, "lowest_route_along_[11-4]": {"highest_hop": 3, "migration_barrier_eV": {"r²SCAN": 3.13, "PBEsol": 3.18, "RPBE": 2.86}}}, {"defect": "P as an interstitial, or on a site beside an interstitial Mo atom", "searched": {"PET-MAD": {"starts": 221, "forms": 108, "paths": 1190}, "r²SCAN": {"forms": 20, "paths": 9, "further_tops_looked_at": 34}}, "forms": [{"form": "A", "P": {"height_A": 0.77, "neighbours_A": {"Mo": [2.28, 2.36, 2.41, 2.67, 2.67, 2.67, 2.76, 2.76, 2.81, 2.81]}, "next_atom_beyond_those_A": 3.22, "Voronoi_volume_A3": 13.2, "from_the_nearest_Mo_site_A": 1.81, "Bader_charge_e": -1.12}, "over_the_lowest_form_eV": {"r²SCAN": 0.0}}, {"form": "B", "P": {"height_A": 0.43, "neighbours_A": {"Mo": [2.25, 2.33, 2.34, 2.61, 2.61, 2.68, 2.68, 2.71, 2.71]}, "next_atom_beyond_those_A": 3.26, "Voronoi_volume_A3": 13.0, "from_the_nearest_Mo_site_A": 1.69, "Bader_charge_e": -1.11}, "over_the_lowest_form_eV": {"r²SCAN": 0.65}}, {"form": "C", "P": {"height_A": 0.54, "neighbours_A": {"Mo": [2.41, 2.46, 2.46, 2.65, 2.72, 2.73, 2.85, 2.85, 2.87, 2.88, 3.08]}, "next_atom_beyond_those_A": 3.53, "Voronoi_volume_A3": 14.3, "from_the_nearest_Mo_site_A": 0.14, "Bader_charge_e": -1.11}, "Mo_atom_farthest_off_a_site": {"height_A": 0.66, "neighbours_A": {"Mo": [2.28, 2.44, 2.51, 2.7, 2.7, 2.83, 2.83, 2.9, 2.9]}, "next_atom_beyond_those_A": 3.05, "Voronoi_volume_A3": 14.3, "from_the_nearest_Mo_site_A": 1.66}, "P_to_that_A": 3.08, "host_atoms_well_off_their_sites": 1, "over_the_lowest_form_eV": {"r²SCAN": 1.06}}, {"form": "D", "P": {"height_A": 2.6, "neighbours_A": {"Mo": [2.4, 2.41, 2.53, 2.7, 2.7, 2.7, 2.71, 2.71, 2.85, 2.94, 2.95]}, "next_atom_beyond_those_A": 3.94, "Voronoi_volume_A3": 13.9, "from_the_nearest_Mo_site_A": 0.61, "Bader_charge_e": -1.11}, "Mo_atom_farthest_off_a_site": {"height_A": 1.4, "neighbours_A": {"P": [2.41], "Mo": [2.49, 2.59, 2.79, 2.79, 2.88]}, "next_atom_beyond_those_A": 3.08, "Voronoi_volume_A3": 17.7, "from_the_nearest_Mo_site_A": 1.42}, "P_to_that_A": 2.41, "host_atoms_well_off_their_sites": 6, "over_the_lowest_form_eV": {"r²SCAN": 1.36}}, {"form": "E", "P": {"height_A": 3.14, "neighbours_A": {"Mo": [2.35, 2.39, 2.44, 2.54, 2.71, 2.72, 2.8, 2.81, 2.92, 2.93, 3.04]}, "next_atom_beyond_those_A": 3.62, "Voronoi_volume_A3": 13.7, "from_the_nearest_Mo_site_A": 0.64, "Bader_charge_e": -1.04}, "Mo_atom_farthest_off_a_site": {"height_A": 0.31, "neighbours_A": {"Mo": [2.42, 2.6, 2.67, 2.68, 2.75, 2.91, 2.91, 2.99, 3.09, 3.1]}, "next_atom_beyond_those_A": 3.19, "Voronoi_volume_A3": 16.2, "from_the_nearest_Mo_site_A": 1.28}, "P_to_that_A": 4.46, "host_atoms_well_off_their_sites": 4, "over_the_lowest_form_eV": {"r²SCAN": 1.53}}], "lowest_form_over_the_lowest_state_of_P_here_eV": {"r²SCAN": 0.01, "PBEsol": 0.03, "RPBE": 0.02}, "main_hops": [{"hop": 1, "between_forms": ["D", "E"], "atoms_that_move_A": [["P", 2.33], ["Mo", 1.55], ["Mo", 1.36], ["Mo", 1.17], ["Mo", 1.14]], "P_at_the_top": {"height_A": 2.69, "neighbours_A": {"Mo": [2.34, 2.39, 2.46, 2.52, 2.53, 2.68, 2.71, 2.84]}, "next_atom_beyond_those_A": 3.08, "Voronoi_volume_A3": 13.9, "Bader_charge_e": -1.09}, "top_over_its_two_ends_eV": {"r²SCAN": [0.47, 0.29]}, "top_over_the_lowest_form_eV": {"r²SCAN": 1.83}}, {"hop": 2, "between_forms": ["A", "one that isn't listed"], "atoms_that_move_A": [["Mo", 2.69], ["Mo", 2.51]], "Mo_at_the_top": {"height_A": 1.71, "neighbours_A": {"Mo": [2.43, 2.44, 2.46, 2.54]}, "next_atom_beyond_those_A": 2.79, "Voronoi_volume_A3": 16.6, "Bader_charge_e": -0.01}, "top_over_the_lowest_form_eV": {"r²SCAN": 2.68}}, {"hop": 3, "between_forms": ["B", "C"], "atoms_that_move_A": [["Mo", 3.02], ["P", 2.74]], "P_at_the_top": {"height_A": 0.48, "neighbours_A": {"Mo": [2.29, 2.32, 2.41, 2.43, 2.43, 2.48]}, "next_atom_beyond_those_A": 2.8, "Voronoi_volume_A3": 12.9, "Bader_charge_e": -1.13}, "top_over_its_two_ends_eV": {"r²SCAN": [2.16, 1.74]}, "top_over_the_lowest_form_eV": {"r²SCAN": 2.8}}], "lowest_route_along_[1-10]": {"highest_hop": 1, "migration_barrier_eV": {"r²SCAN": 1.83, "PBEsol": 1.71, "RPBE": 1.57}}, "lowest_route_along_[11-4]": {"hops_in_a_repeat": 8, "repeat_A": {"[1-10]": 2.23, "[11-4]": 6.68}, "highest_hop": 3, "migration_barrier_eV": {"r²SCAN": 2.8, "PBEsol": 2.71, "RPBE": 2.49}}}], "result": {"in the perfect crystal": {"carried_in_r²SCAN_by": "P in place of Mo, with one Mo vacancy", "activation_energy_eV": {"r²SCAN": 4.04, "PBEsol": 3.9, "RPBE": 3.62}}, "along [1-10]": {"carried_in_r²SCAN_by": "P as an interstitial, or on a site beside an interstitial Mo atom", "activation_energy_eV": {"r²SCAN": 1.83, "PBEsol": 1.74, "RPBE": 1.6}}, "along [11-4]": {"carried_in_r²SCAN_by": "P as an interstitial, or on a site beside an interstitial Mo atom", "activation_energy_eV": {"r²SCAN": 2.81, "PBEsol": 2.74, "RPBE": 2.52}}, "segregation_energy_eV_negative_if_bound": {"r²SCAN": -2.26, "PBEsol": -2.01, "RPBE": -2.05}, "easiest_top_over_the_lowest_state_in_the_perfect_crystal_eV": {"r²SCAN": -0.43, "PBEsol": -0.27, "RPBE": -0.45}, "easiest_direction_less_the_perfect_crystal_eV": {"r²SCAN": -2.2, "PBEsol": -2.16, "RPBE": -2.02}, "agreement": "The methods agree on the sign. In r²SCAN, PBEsol and RPBE the activation energy is lower along the boundary. They span 0.18 eV, or 8% of the largest.", "with_the_segregation_energy_counted": {"about": "That difference plus the segregation energy is the change in the activation energy of the flux of P, while it's dilute and in equilibrium with the perfect crystal. A strongly bound one soon fills its sites, and then gains less.", "easiest_direction_less_the_perfect_crystal_eV": {"r²SCAN": -4.47, "PBEsol": -4.17, "RPBE": -4.07}, "agreement": "The methods agree on the sign. In r²SCAN, PBEsol and RPBE that flux has a lower activation energy along the boundary. They span 0.40 eV, or 9% of the largest."}, "log10_rates": {"about": "The common logarithm of (kT/h) exp(−E/kT), per second, with that activation energy as E. The prefactor is assumed, and entropies and correlation are left out, so it may be off by a few powers of ten.", "at_100_C": {"easiest direction": {"r²SCAN": -11.8, "PBEsol": -10.6, "RPBE": -8.7, "spread": 3.1}, "perfect crystal": {"r²SCAN": -41.7, "PBEsol": -39.8, "RPBE": -36.0, "spread": 5.7}}, "at_400_C": {"easiest direction": {"r²SCAN": -0.6, "PBEsol": 0.1, "RPBE": 1.2, "spread": 1.8}, "perfect crystal": {"r²SCAN": -17.1, "PBEsol": -16.1, "RPBE": -14.0, "spread": 3.1}}}}, "structures": {"of": "P as an interstitial, or on a site beside an interstitial Mo atom, at the boundary, relaxed in r²SCAN", "cell_A": [[6.6838, 6.6838, 0.0], [-6.6838, 6.6838, 0.0], [0.0, 0.0, 25.7116]], "boundary_at_z_A": 12.86, "symbols": "Mo Mo Mo Mo Mo Mo Mo Mo Mo Mo Mo Mo Mo Mo Mo Mo Mo Mo Mo Mo Mo Mo Mo Mo Mo Mo Mo Mo Mo Mo Mo Mo Mo Mo Mo Mo Mo Mo Mo Mo Mo Mo Mo Mo Mo Mo Mo Mo Mo Mo Mo Mo Mo Mo Mo Mo Mo Mo Mo Mo Mo Mo Mo Mo Mo Mo Mo Mo Mo Mo Mo Mo Mo Mo Mo Mo Mo Mo Mo Mo Mo Mo Mo Mo Mo Mo Mo Mo Mo Mo Mo Mo Mo Mo Mo Mo Mo Mo Mo Mo Mo Mo Mo Mo Mo Mo Mo Mo Mo Mo Mo Mo Mo Mo Mo Mo Mo Mo Mo Mo Mo Mo Mo Mo Mo Mo Mo Mo Mo Mo Mo Mo Mo Mo Mo Mo Mo Mo Mo Mo Mo Mo Mo Mo P", "lowest_form_A": [[-0.0, 12.56, 0.52], [2.23, 11.04, 0.55], [-0.0, 9.53, 0.97], [2.23, 8.12, 1.78], [-0.0, 11.94, 23.91], [-0.0, 6.87, 24.62], [2.23, 8.35, 24.92], [2.23, 5.87, 0.52], [4.46, 4.36, 0.55], [2.23, 2.85, 0.97], [4.46, 1.44, 1.78], [2.23, 5.26, 23.91], [2.23, 0.19, 24.62], [4.46, 1.66, 24.92], [4.46, 12.56, 0.52], [6.68, 11.04, 0.55], [4.46, 9.53, 0.97], [6.68, 8.12, 1.78], [4.46, 11.94, 23.91], [4.46, 6.87, 24.62], [6.68, 8.35, 24.92], [2.23, 13.28, 2.26], [0.0, 11.71, 2.82], [2.23, 10.27, 3.24], [0.0, 8.78, 3.79], [2.23, 7.31, 4.35], [2.23, 12.48, 4.86], [0.01, 10.99, 5.36], [2.23, 9.5, 5.9], [0.01, 8.01, 6.41], [0.0, 13.21, 6.95], [2.22, 11.72, 7.48], [0.01, 10.22, 7.97], [2.23, 8.75, 8.52], [0.01, 7.23, 9.05], [0.0, 12.46, 9.57], [2.21, 10.97, 10.17], [2.22, 8.07, 11.04], [2.2, 13.07, 11.84], [-0.1, 11.62, 12.08], [2.25, 7.51, 13.38], [0.06, 9.06, 13.42], [2.24, 10.57, 13.86], [0.04, 12.0, 14.69], [-0.02, 6.82, 15.15], [2.22, 8.37, 15.7], [0.02, 9.81, 16.17], [2.24, 11.29, 16.69], [0.01, 12.77, 17.26], [-0.0, 7.58, 17.76], [2.24, 9.06, 18.27], [0.01, 10.54, 18.81], [2.23, 12.02, 19.32], [2.23, 6.84, 19.86], [0.0, 8.31, 20.38], [2.23, 9.8, 20.89], [0.0, 11.28, 21.41], [2.23, 12.77, 21.95], [2.23, 7.56, 22.46], [0.0, 9.04, 23.02], [2.23, 10.52, 23.51], [4.46, 6.6, 2.27], [2.23, 5.03, 2.82], [4.46, 3.58, 3.24], [2.22, 2.1, 3.79], [4.46, 0.62, 4.35], [4.46, 5.81, 4.85], [2.22, 4.3, 5.36], [4.46, 2.82, 5.88], [2.22, 1.33, 6.42], [2.23, 6.53, 6.95], [4.46, 5.05, 7.43], [2.22, 3.54, 7.97], [4.46, 2.04, 8.43], [2.22, 0.55, 9.05], [2.23, 5.78, 9.57], [4.46, 4.31, 9.94], [2.21, 2.77, 10.57], [4.46, 1.23, 10.9], [4.46, 6.52, 11.74], [2.33, 4.94, 12.08], [4.46, 0.99, 13.37], [2.17, 2.37, 13.42], [4.46, 3.96, 14.28], [2.18, 5.32, 14.69], [2.25, 0.14, 15.15], [4.46, 1.67, 15.75], [2.2, 3.13, 16.17], [4.46, 4.63, 16.78], [2.22, 6.09, 17.26], [2.23, 0.89, 17.76], [4.46, 2.38, 18.3], [2.21, 3.86, 18.81], [4.46, 5.35, 19.34], [4.46, 0.15, 19.86], [2.22, 1.63, 20.38], [4.45, 3.12, 20.89], [2.23, 4.59, 21.41], [4.46, 6.09, 21.95], [4.46, 0.88, 22.46], [2.23, 2.36, 23.02], [4.46, 3.83, 23.51], [6.68, 13.28, 2.26], [4.46, 11.71, 2.83], [6.68, 10.27, 3.24], [4.46, 8.78, 3.79], [6.68, 7.31, 4.35], [6.68, 12.48, 4.86], [4.46, 10.99, 5.37], [6.68, 9.5, 5.9], [4.46, 8.03, 6.42], [4.46, 13.19, 6.94], [6.69, 11.72, 7.48], [4.46, 10.22, 8.01], [6.68, 8.75, 8.52], [4.46, 7.25, 9.04], [4.46, 12.4, 9.55], [6.7, 10.97, 10.17], [4.45, 9.49, 10.61], [6.69, 8.07, 11.04], [6.71, 13.08, 11.83], [4.46, 11.66, 12.08], [6.66, 7.51, 13.38], [4.46, 9.03, 13.44], [6.67, 10.57, 13.86], [4.46, 12.02, 14.62], [4.46, 6.83, 15.18], [6.69, 8.37, 15.7], [4.46, 9.82, 16.12], [6.67, 11.29, 16.69], [4.46, 12.75, 17.24], [4.46, 7.6, 17.76], [6.67, 9.07, 18.27], [4.46, 10.55, 18.8], [6.68, 12.02, 19.32], [6.68, 6.84, 19.86], [4.46, 8.31, 20.38], [6.68, 9.8, 20.89], [4.45, 11.28, 21.4], [6.68, 12.77, 21.95], [6.68, 7.56, 22.46], [4.46, 9.04, 23.03], [6.68, 10.52, 23.51], [0.01, 9.45, 10.57], [-2.23, 10.01, 12.09]], "top_of_the_easiest_route_A": [[0.0, 12.56, 0.52], [2.23, 11.04, 0.55], [0.0, 9.53, 0.97], [2.23, 8.12, 1.78], [0.0, 11.94, 23.91], [0.0, 6.87, 24.62], [2.23, 8.35, 24.92], [2.23, 5.87, 0.52], [4.46, 4.36, 0.55], [2.23, 2.85, 0.97], [4.46, 1.44, 1.78], [2.23, 5.26, 23.91], [2.23, 0.19, 24.62], [4.46, 1.66, 24.92], [4.46, 12.56, 0.52], [6.68, 11.04, 0.55], [4.46, 9.53, 0.97], [6.68, 8.12, 1.78], [4.46, 11.94, 23.91], [4.46, 6.87, 24.62], [6.68, 8.35, 24.92], [2.23, 13.3, 2.27], [0.01, 11.73, 2.83], [2.24, 10.29, 3.24], [0.01, 8.8, 3.79], [2.24, 7.34, 4.35], [2.24, 12.51, 4.86], [0.01, 11.02, 5.37], [2.24, 9.54, 5.9], [0.02, 8.06, 6.42], [0.02, 13.25, 6.94], [2.25, 11.76, 7.46], [0.02, 10.28, 7.99], [2.24, 8.79, 8.52], [0.02, 7.3, 9.04], [0.02, 12.49, 9.55], [2.25, 11.02, 10.06], [0.02, 9.53, 10.65], [2.23, 8.08, 11.06], [2.26, 13.25, 11.61], [0.06, 11.75, 12.1], [2.24, 7.28, 13.43], [-0.01, 8.9, 13.33], [2.28, 10.24, 12.76], [0.02, 11.44, 14.68], [0.04, 6.82, 15.19], [2.17, 8.32, 15.7], [-0.07, 9.64, 16.28], [2.19, 11.29, 16.66], [-0.04, 12.75, 17.16], [-0.02, 7.52, 17.81], [2.19, 9.02, 18.28], [-0.02, 10.53, 18.8], [2.21, 11.98, 19.31], [2.24, 6.8, 19.84], [-0.01, 8.28, 20.4], [2.21, 9.78, 20.88], [-0.01, 11.26, 21.39], [2.22, 12.75, 21.95], [2.23, 7.54, 22.45], [-0.0, 9.03, 23.03], [2.22, 10.51, 23.5], [4.46, 6.61, 2.27], [2.24, 5.05, 2.83], [4.46, 3.6, 3.24], [2.24, 2.12, 3.79], [4.47, 0.65, 4.35], [4.47, 5.83, 4.86], [2.24, 4.34, 5.37], [4.47, 2.86, 5.9], [2.25, 1.38, 6.42], [2.25, 6.57, 6.95], [4.47, 5.08, 7.47], [2.26, 3.6, 7.99], [4.49, 2.12, 8.52], [2.25, 0.63, 9.03], [2.25, 5.82, 9.56], [4.49, 4.33, 10.1], [2.27, 2.84, 10.64], [4.49, 1.41, 11.08], [4.52, 6.56, 11.66], [2.28, 5.03, 12.08], [4.51, 0.69, 13.45], [2.3, 2.17, 13.36], [4.44, 3.69, 12.95], [1.96, 4.97, 14.67], [2.51, -0.93, 14.16], [4.37, 1.57, 15.77], [2.26, 3.08, 16.3], [4.42, 4.55, 16.6], [2.23, 6.06, 17.23], [2.22, 0.84, 17.87], [4.45, 2.33, 18.32], [2.23, 3.83, 18.85], [4.45, 5.32, 19.29], [4.44, 0.1, 19.86], [2.21, 1.6, 20.41], [4.46, 3.1, 20.89], [2.23, 4.57, 21.4], [4.45, 6.06, 21.94], [4.45, 0.86, 22.46], [2.22, 2.34, 23.03], [4.46, 3.83, 23.5], [6.69, 13.29, 2.27], [4.46, 11.73, 2.83], [6.69, 10.28, 3.24], [4.46, 8.8, 3.79], [6.7, 7.34, 4.35], [6.7, 12.52, 4.86], [4.47, 11.02, 5.37], [6.7, 9.54, 5.9], [4.47, 8.06, 6.42], [4.47, 13.25, 6.94], [6.71, 11.76, 7.47], [4.48, 10.27, 7.98], [6.71, 8.79, 8.52], [4.49, 7.3, 9.04], [4.49, 12.5, 9.54], [6.72, 11.01, 10.06], [4.49, 9.51, 10.6], [6.72, 8.07, 11.13], [6.7, 13.19, 11.74], [4.49, 11.72, 12.02], [6.72, 7.18, 13.62], [4.44, 8.84, 13.26], [6.72, 10.2, 12.71], [5.17, 11.54, 14.54], [4.39, 6.61, 15.03], [6.54, 9.1, 15.27], [4.26, 9.74, 16.18], [6.67, 11.28, 16.85], [4.43, 12.71, 17.2], [4.47, 7.53, 17.66], [6.64, 9.03, 18.28], [4.42, 10.5, 18.8], [6.66, 12.0, 19.36], [6.66, 6.8, 19.82], [4.44, 8.28, 20.35], [6.67, 9.77, 20.88], [4.44, 11.24, 21.4], [6.68, 12.75, 21.95], [6.67, 7.54, 22.45], [4.45, 9.02, 23.01], [6.68, 10.51, 23.5], [1.66, 0.75, 15.55]]}, "notes_on_the_results": {"doubts": ["For P in place of Mo, with one Mo vacancy, at the boundary: at its highest point in either direction the two sides have sheared by 0.5 Å, which one defect couldn't do to a wide boundary, so that barrier may depend on the cell's width.", "For P as an interstitial, or on a site beside an interstitial Mo atom, at the boundary: its highest hop along [1-10] moves 5 atoms at once, by 7.5 Å in all, in a cell only 9.5 Å wide, so its barrier may depend on that width."]}, "run_times": ["search for forms and paths on the learned potential PET-MAD, 34 runs (127 to 145 atoms): 2 to 1,647 s each on 8 vCPUs (AMD EPYC, Intel Xeon).", "search for forms and paths on the learned potential PET-MAD, 2 runs (143 to 145 atoms): 3,862 to 5,853 s each on 16 vCPUs (AMD EPYC).", "force constants on the learned potential PET-MAD, from which DFT's optimiser starts, 27 runs (143 to 145 atoms): 32 to 284 s each on 8 vCPUs (AMD EPYC, Intel Xeon).", "r²SCAN relaxations of forms, paths and saddles in the DFT code, 33 runs (143 to 145 atoms): 15 to 259 s each on one H100.", "r²SCAN single point, with a search for lower electronic states, in the DFT code, 25 runs (127 to 145 atoms): 32 to 53 s each on one H100.", "PBEsol stresses of the perfect crystal, for its lattice, in the DFT code (1 atoms): 5 s on 16 vCPUs (AMD EPYC).", "PBEsol single point, with a search for lower electronic states, in the DFT code, 13 runs (127 to 145 atoms): 21 to 29 s each on one H100.", "RPBE stresses of the perfect crystal, for its lattice, in the DFT code (1 atoms): 4 s on 16 vCPUs (AMD EPYC).", "RPBE single point, with a search for lower electronic states, in the DFT code, 13 runs (127 to 145 atoms): 16 to 32 s each on one H100.", "r²SCAN single point, with a search for lower electronic states, in the DFT code (144 atoms): 36 s on one H200.", "PBEsol single point, with a search for lower electronic states, in the DFT code (144 atoms): 20 s on one H200.", "RPBE single point, with a search for lower electronic states, in the DFT code (144 atoms): 20 s on one H200.", "r²SCAN relaxations of forms, paths and saddles in the DFT code, 7 runs (127 to 129 atoms): 489 to 1,175 s each on 8 vCPUs (AMD EPYC 9755).", "r²SCAN single point, with a search for lower electronic states, in the DFT code (128 atoms): 265 s on 16 vCPUs (AMD EPYC).", "PBEsol single point, with a search for lower electronic states, in the DFT code (128 atoms): 143 s on 16 vCPUs (AMD EPYC).", "RPBE single point, with a search for lower electronic states, in the DFT code (128 atoms): 108 s on 16 vCPUs (AMD EPYC)."]}